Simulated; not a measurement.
{"material": "PbSnO₃/LaGa₀.₅Y₀.₅O₃ on PbSnO₃(001)", "family": "junctions of perovskite oxides", "design": {"substrate": "PbSnO3", "face": "001", "first": "PbSnO3", "second": "LaGa0.5Y0.5O3"}, "junction": "PbSnO₃/LaGa₀.₅Y₀.₅O₃ on PbSnO₃(001)", "structure": "perovskite", "substrate": "PbSnO₃", "face": "(001)", "method": {"program": "dft", "version": "0.2.0 for most permittivities and relaxations of superlattices", "settings": "PAW at 520 eV. Each layer is relaxed in r²SCAN as a strained bulk crystal. Its band edges are those of a dielectric-dependent hybrid, which is PBE0 with its share of exact exchange set once to the inverse of the layer's electronic permittivity in r²SCAN. r²SCAN adds the shifts from a finer k-mesh and from spin–orbit coupling. The potentials at the atoms of an r²SCAN superlattice line up the two layers, whose middles are held while the interfaces relax, and the barriers are the mean of its two interfaces'."}, "check_against_measurements": {"summary": "The barrier for holes was compared with five measured junctions (Schafranek et al., 2011; Treske et al., 2015; Baniecki et al., 2017; Kim et al., 2019; Hoffmann et al., 2026), which are too few for a verdict. Two of the five are photoemission values that their authors think 0.3 and 0.4 eV too small, and two more junctions were left out since laboratories disagree. Its mean error was 0.58 eV in a value, more than the measured values' mean size of 0.34 eV, and 0.43 eV in a change between two junctions, which beats predicting no change (0.73 eV) only through one of the five. Two barriers calculated as 1.1 eV were measured as 0.16 and 0.30 eV, and one calculated as −0.54 eV as 0.15 eV. HSE06, which hadn't been chosen beforehand, did better on the same five, with 0.37 eV in a value and 0.16 eV in a change. The barrier for electrons did worse than predicting no change, with a mean error of 1.2 eV on six junctions, whose values were derived from valence offsets and gaps, or from tunnelling fits that their authors call underestimates (Kim et al., 2017 and 2019; Cho et al., 2021). Alloys and the gaps are unchecked.", "properties": {"barrier for holes": {"bar": "missed, with too few cases, an error in a change of 0.43 eV, against a bar of 0.35 and 0.73 for predicting no change, and an error in a value of 0.58 eV, against a bar of 0.17", "least_change_taken_as_resolved": "0.75 eV"}}, "failed": {"barrier for electrons": "an error in a change of 0.83 eV, against a bar of 0.13 and 0.27 for predicting no change"}}, "warnings": "An alloy is one small ordered cell, the interfaces are undoped, and the atoms don't vibrate. Whether a layer could be grown, or would relax its strain, separate or take another structure, is untested. Each bulk layer keeps a centre of inversion, so a ferroelectric is calculated unpolarised. The superlattice's free planes can polarise. In five junctions with a titanate, barring their moves in the plane changed the r²SCAN line-up by up to 0.05 eV. Relaxed in the DFT code's r²SCAN, eleven alloys' lattice constants lay from 0.1% below to 0.8% above the interpolated ones, so an alloy's strains can be out by that much. Two B cations in equal amounts are in rock-salt order, whose gap may be far from a random alloy's. The layers share an AO plane at one interface and a BO₂ plane at the other, and the barriers are the mean of the two. Those planes leave no charge even where the cations' valences differ, so any electron gas is left out.", "definitions": "The barrier for electrons is the second layer's conduction edge less the first's, and that for holes is the first's valence edge less the second's. Of the four methods, the last is the result, and the only one that the check against measurements speaks of. The substrate only sets the lattice in the plane. Strain is positive under tension, against a lattice that in an alloy is interpolated linearly between calculated ones.", "barriers_from_the_first_layer_into_the_second_eV": {"r²SCAN": {"electrons": 2.338, "holes": 0.338}, "HSE06": {"electrons": 2.763, "holes": 0.515}, "dielectric-dependent hybrid": {"electrons": 2.907, "holes": 0.738}, "that hybrid with spin–orbit coupling": {"electrons": 2.945, "holes": 0.72}}, "calculated_alignment": "straddling (type I)", "layers": [{"material": "PbSnO₃", "is_an_ordered_model_of_an_alloy": false, "strains_along_the_cell_vectors_in_the_plane_percent": [0.0, 0.0], "principal_strains_in_the_plane_percent": [0.0, 0.0], "strain_along_the_growth_percent": -0.24, "mean_bonds_A": {"Sn–O": 2.066}, "mean_B_O_B_angles_degrees": {"in the plane": 160.4, "across the plane": 159.3}, "electronic_permittivity_r2scan": 5.58, "share_of_exact_exchange": 0.179, "orbitals_of_the_edges_r2scan": {"valence": {"O 2p": 0.794, "Pb 6s": 0.194, "Pb 6p": 0.005}, "conduction": {"O 2s": 0.125, "O 2p": 0.263, "Sn 5s": 0.56, "Pb 6s": 0.045, "Pb 6p": 0.006}}, "gap_eV": {"r²SCAN": 2.191, "HSE06": 2.878, "dielectric-dependent hybrid": 3.022, "that hybrid with spin–orbit coupling": 3.003}, "structure_before_relaxing_A": {"symbols": ["O", "O", "O", "O", "O", "O", "O", "O", "O", "O", "O", "O", "Sn", "Sn", "Sn", "Sn", "Pb", "Pb", "Pb", "Pb"], "cell": [[5.759, 0.0, 0.0], [0.0, 5.759, 0.0], [0.0, 0.0, 8.144]], "positions": [[1.295775, 1.583725, -0.203611], [4.175275, 1.295775, 0.203611], [1.583725, 4.463225, -0.203611], [4.463225, 4.175275, 0.203611], [0.287934, 0.0, 2.036], [2.591566, 2.8795, 2.036], [1.295775, 1.583725, 4.275611], [4.175275, 1.295775, 3.868389], [1.583725, 4.463225, 4.275611], [4.463225, 4.175275, 3.868389], [-0.287934, 0.0, 6.108], [3.167434, 2.8795, 6.108], [0.0, 0.0, 0.0], [2.8795, 2.8795, 0.0], [0.0, 0.0, 4.072], [2.8795, 2.8795, 4.072], [2.8795, 0.0, 2.036], [0.0, 2.8795, 2.036], [2.8795, 0.0, 6.108], [0.0, 2.8795, 6.108]]}, "structure_after_relaxing_A": {"symbols": ["O", "O", "O", "O", "O", "O", "O", "O", "O", "O", "O", "O", "Sn", "Sn", "Sn", "Sn", "Pb", "Pb", "Pb", "Pb"], "cell": [[5.759, 0.0, 0.0], [0.0, 5.759, 0.0], [0.0, 0.0, 8.124748]], "positions": [[1.300225, 1.57681, 7.831419], [4.179725, 1.30269, 0.293329], [1.579275, 4.45631, 7.831419], [4.458775, 4.18219, 0.293329], [0.369822, 0.029134, 2.031187], [2.509678, 2.908634, 2.031187], [1.300225, 1.57681, 4.355703], [4.179725, 1.30269, 3.769045], [1.579275, 4.45631, 4.355703], [4.458775, 4.18219, 3.769045], [5.389178, -0.029134, 6.093561], [3.249322, 2.850366, 6.093561], [0.0, -0.0, 0.0], [2.8795, 2.8795, 0.0], [0.0, -0.0, 4.062374], [2.8795, 2.8795, 4.062374], [2.92934, -0.06949, 2.031187], [-0.04984, 2.81001, 2.031187], [2.82966, 0.06949, 6.093561], [0.04984, 2.94899, 6.093561]]}}, {"material": "LaGa₀.₅Y₀.₅O₃", "is_an_ordered_model_of_an_alloy": true, "strains_along_the_cell_vectors_in_the_plane_percent": [0.07, 0.07], "principal_strains_in_the_plane_percent": [0.07, 0.07], "strain_along_the_growth_percent": 0.36, "mean_bonds_A": {"Ga–O": 2.014, "Y–O": 2.23}, "mean_B_O_B_angles_degrees": {"in the plane": 148.4, "across the plane": 146.2}, "electronic_permittivity_r2scan": 4.45, "share_of_exact_exchange": 0.225, "orbitals_of_the_edges_r2scan": {"valence": {"O 2p": 0.949, "La 5p": 0.025, "La 5d": 0.012}, "conduction": {"O 2s": 0.019, "O 2p": 0.042, "Ga 4p": 0.017, "Y 4d": 0.204, "La 5d": 0.244, "La 4f": 0.47}}, "gap_eV": {"r²SCAN": 4.867, "HSE06": 6.156, "dielectric-dependent hybrid": 6.666, "that hybrid with spin–orbit coupling": 6.668}, "structure_before_relaxing_A": {"symbols": ["O", "O", "O", "O", "O", "O", "O", "O", "O", "O", "O", "O", "Ga", "Y", "Y", "Ga", "La", "La", "La", "La"], "cell": [[5.759, 0.0, 0.0], [0.0, 5.759, 0.0], [0.0, 0.0, 8.134608]], "positions": [[1.295775, 1.583725, -0.203385], [4.175275, 1.295775, 0.203385], [1.583725, 4.463225, -0.203385], [4.463225, 4.175275, 0.203385], [0.287922, 0.0, 2.033652], [2.591578, 2.8795, 2.033652], [1.295775, 1.583725, 4.270689], [4.175275, 1.295775, 3.863919], [1.583725, 4.463225, 4.270689], [4.463225, 4.175275, 3.863919], [-0.287922, 0.0, 6.100956], [3.167422, 2.8795, 6.100956], [0.0, 0.0, 0.0], [2.8795, 2.8795, 0.0], [0.0, 0.0, 4.067304], [2.8795, 2.8795, 4.067304], [2.8795, 0.0, 2.033652], [0.0, 2.8795, 2.033652], [2.8795, 0.0, 6.100956], [0.0, 2.8795, 6.100956]]}, "structure_after_relaxing_A": {"symbols": ["O", "O", "O", "O", "O", "O", "O", "O", "O", "O", "O", "O", "Ga", "Y", "Y", "Ga", "La", "La", "La", "La"], "cell": [[5.759, 0.0, 0.0], [0.0, 5.759, 0.0], [0.11684, 0.0, 8.16708]], "positions": [[1.204435, 1.634915, 7.718655], [4.168197, 1.118264, 0.447325], [1.707643, 4.640736, 7.719755], [4.671405, 4.124085, 0.448425], [0.618224, 0.182668, 1.927315], [2.319696, 3.062168, 2.156225], [1.347117, 1.761236, 4.530865], [4.025515, 1.244585, 3.635115], [1.850325, 4.514415, 4.531965], [4.528723, 3.997764, 3.636215], [5.257616, -0.182668, 6.239765], [3.556144, 2.696832, 6.010855], [0.0, -0.0, 0.0], [2.8795, 2.8795, -0.0], [0.05842, -0.0, 4.08354], [2.93792, 2.8795, 4.08354], [2.978196, -0.239591, 2.064208], [-0.040276, 2.639909, 2.019332], [2.897644, 0.239591, 6.102872], [0.157116, 3.119091, 6.147748]]}}], "superlattice": {"thicknesses_A": {"LaGa₀.₅Y₀.₅O₃": 22.5, "PbSnO₃": 26.4}, "atoms_held": [1, 3, 6, 8, 11, 14, 17, 20, 23, 26, 29, 31, 34, 36, 39, 42, 45, 48, 51, 53, 56, 59, 63, 66, 70, 73, 76, 79, 82, 85, 89, 92, 95, 98, 102, 105, 108, 111, 115, 118], "structure_before_relaxing_A": {"symbols": ["O", "O", "O", "O", "O", "O", "O", "O", "O", "O", "O", "O", "O", "O", "O", "O", "O", "O", "O", "O", "O", "O", "O", "O", "O", "O", "O", "O", "O", "O", "O", "O", "O", "Ga", "Ga", "Ga", "Y", "Y", "Y", "Y", "Y", "Ga", "Ga", "Ga", "La", "La", "La", "La", "La", "La", "La", "La", "La", "La", "La", "O", "O", "O", "O", "O", "O", "O", "O", "O", "O", "O", "O", "O", "O", "O", "O", "O", "O", "O", "O", "O", "O", "O", "O", "O", "O", "O", "O", "O", "O", "O", "O", "O", "O", "O", "O", "O", "O", "O", "Sn", "Sn", "Sn", "Sn", "Sn", "Sn", "Sn", "Sn", "Sn", "Sn", "Sn", "Sn", "Sn", "Pb", "Pb", "Pb", "Pb", "Pb", "Pb", "Pb", "Pb", "Pb", "Pb", "Pb", "Pb", "Pb"], "cell": [[5.759, 0.0, 0.0], [0.0, 5.759, 0.0], [0.32131, 0.0, 48.864901]], "positions": [[1.408905, 1.634915, 48.416476], [1.204435, 1.634915, 7.718655], [1.321275, 1.634915, 15.885735], [4.285037, 1.118264, 8.614405], [4.401877, 1.118264, 16.781485], [1.912113, 4.640736, 48.417576], [1.707643, 4.640736, 7.719755], [1.824483, 4.640736, 15.886835], [4.788245, 4.124085, 8.615505], [4.905085, 4.124085, 16.782585], [0.618224, 0.182668, 1.927315], [0.735064, 0.182668, 10.094395], [0.851904, 0.182668, 18.261475], [2.319696, 3.062168, 2.156225], [2.436536, 3.062168, 10.323305], [2.553376, 3.062168, 18.490385], [1.347117, 1.761236, 4.530865], [1.463957, 1.761236, 12.697945], [1.580797, 1.761236, 20.865025], [4.025515, 1.244585, 3.635115], [4.142355, 1.244585, 11.802195], [4.259195, 1.244585, 19.969275], [1.850325, 4.514415, 4.531965], [1.967165, 4.514415, 12.699045], [2.084005, 4.514415, 20.866125], [4.528723, 3.997764, 3.636215], [4.645563, 3.997764, 11.803295], [4.762403, 3.997764, 19.970375], [5.257616, 5.576332, 6.239765], [5.374456, 5.576332, 14.406845], [3.556144, 2.696832, 6.010855], [3.672984, 2.696832, 14.177935], [3.789824, 2.696832, 22.345015], [0.0, 0.0, 0.0], [0.11684, 0.0, 8.16708], [0.23368, 0.0, 16.33416], [2.99634, 2.8795, 8.16708], [3.11318, 2.8795, 16.33416], [0.05842, 0.0, 4.08354], [0.17526, 0.0, 12.25062], [0.2921, 0.0, 20.4177], [2.93792, 2.8795, 4.08354], [3.05476, 2.8795, 12.25062], [3.1716, 2.8795, 20.4177], [2.978196, 5.519409, 2.064208], [3.095036, 5.519409, 10.231288], [3.211876, 5.519409, 18.398368], [5.718724, 2.639909, 2.019332], [0.076564, 2.639909, 10.186412], [0.193404, 2.639909, 18.353492], [2.897644, 0.239591, 6.102872], [3.014484, 0.239591, 14.269952], [0.157116, 3.119091, 6.147748], [0.273956, 3.119091, 14.314828], [0.390796, 3.119091, 22.481908], [1.621535, 1.57681, 24.197328], [1.621535, 1.57681, 32.322076], [1.621535, 1.57681, 40.446824], [4.501035, 1.30269, 24.783986], [4.501035, 1.30269, 32.908734], [4.501035, 1.30269, 41.033482], [4.179725, 1.30269, 0.293329], [1.900585, 4.45631, 24.197328], [1.900585, 4.45631, 32.322076], [1.900585, 4.45631, 40.446824], [4.780085, 4.18219, 24.783986], [4.780085, 4.18219, 32.908734], [4.780085, 4.18219, 41.033482], [4.458775, 4.18219, 0.293329], [0.691132, 0.029134, 26.521844], [0.691132, 0.029134, 34.646592], [0.691132, 0.029134, 42.77134], [2.830988, 2.908634, 26.521844], [2.830988, 2.908634, 34.646592], [2.830988, 2.908634, 42.77134], [1.621535, 1.57681, 28.84636], [1.621535, 1.57681, 36.971108], [1.621535, 1.57681, 45.095856], [4.501035, 1.30269, 28.259702], [4.501035, 1.30269, 36.38445], [4.501035, 1.30269, 44.509198], [1.900585, 4.45631, 28.84636], [1.900585, 4.45631, 36.971108], [1.900585, 4.45631, 45.095856], [4.780085, 4.18219, 28.259702], [4.780085, 4.18219, 36.38445], [4.780085, 4.18219, 44.509198], [5.710488, 5.729866, 22.45947], [5.710488, 5.729866, 30.584218], [5.710488, 5.729866, 38.708966], [5.710488, 5.729866, 46.833714], [3.570632, 2.850366, 30.584218], [3.570632, 2.850366, 38.708966], [3.570632, 2.850366, 46.833714], [0.32131, 0.0, 24.490657], [0.32131, 0.0, 32.615405], [0.32131, 0.0, 40.740153], [3.20081, 2.8795, 24.490657], [3.20081, 2.8795, 32.615405], [3.20081, 2.8795, 40.740153], [2.8795, 2.8795, -0.0], [0.32131, 0.0, 28.553031], [0.32131, 0.0, 36.677779], [0.32131, 0.0, 44.802527], [3.20081, 2.8795, 28.553031], [3.20081, 2.8795, 36.677779], [3.20081, 2.8795, 44.802527], [3.25065, 5.68951, 26.521844], [3.25065, 5.68951, 34.646592], [3.25065, 5.68951, 42.77134], [0.27147, 2.81001, 26.521844], [0.27147, 2.81001, 34.646592], [6.03047, 2.81001, 42.77134], [3.15097, 0.06949, 22.45947], [3.15097, 0.06949, 30.584218], [3.15097, 0.06949, 38.708966], [3.15097, 0.06949, 46.833714], [0.37115, 2.94899, 30.584218], [0.37115, 2.94899, 38.708966], [0.37115, 2.94899, 46.833714]]}, "structure_after_relaxing_A": {"symbols": ["O", "O", "O", "O", "O", "O", "O", "O", "O", "O", "O", "O", "O", "O", "O", "O", "O", "O", "O", "O", "O", "O", "O", "O", "O", "O", "O", "O", "O", "O", "O", "O", "O", "Ga", "Ga", "Ga", "Y", "Y", "Y", "Y", "Y", "Ga", "Ga", "Ga", "La", "La", "La", "La", "La", "La", "La", "La", "La", "La", "La", "O", "O", "O", "O", "O", "O", "O", "O", "O", "O", "O", "O", "O", "O", "O", "O", "O", "O", "O", "O", "O", "O", "O", "O", "O", "O", "O", "O", "O", "O", "O", "O", "O", "O", "O", "O", "O", "O", "O", "Sn", "Sn", "Sn", "Sn", "Sn", "Sn", "Sn", "Sn", "Sn", "Sn", "Sn", "Sn", "Sn", "Pb", "Pb", "Pb", "Pb", "Pb", "Pb", "Pb", "Pb", "Pb", "Pb", "Pb", "Pb", "Pb"], "cell": [[5.759, 0.0, 0.0], [0.0, 5.759, 0.0], [0.32131, 0.0, 48.864901]], "positions": [[1.566517, 1.654322, 48.70892], [1.204435, 1.634915, 7.718655], [1.317082, 1.639694, 15.879803], [4.285037, 1.118264, 8.614405], [4.39413, 1.119247, 16.783682], [1.983051, 4.556664, 48.703766], [1.707643, 4.640736, 7.719755], [1.822697, 4.648268, 15.884537], [4.788245, 4.124085, 8.615505], [4.902222, 4.133071, 16.79013], [0.483187, 0.119824, 1.916144], [0.735064, 0.182668, 10.094395], [0.838887, 0.190581, 18.254262], [2.394068, 3.035371, 2.06438], [2.436536, 3.062168, 10.323305], [2.561248, 3.06357, 18.458475], [1.331662, 1.789553, 4.467183], [1.463957, 1.761236, 12.697945], [1.498599, 1.828291, 20.77423], [3.99665, 1.239949, 3.641269], [4.142355, 1.244585, 11.802195], [4.243206, 1.290965, 19.991625], [1.857587, 4.522944, 4.460298], [1.967165, 4.514415, 12.699045], [2.033085, 4.480195, 20.757664], [4.535234, 3.987144, 3.636733], [4.645563, 3.997764, 11.803295], [4.740827, 3.996588, 20.027703], [5.255176, 5.574219, 6.231888], [5.374456, 5.576332, 14.406845], [3.544683, 2.698572, 6.005127], [3.672984, 2.696832, 14.177935], [3.708849, 2.840745, 22.474429], [0.067957, -0.046918, 0.003903], [0.11684, 0.0, 8.16708], [0.226243, 0.007489, 16.332301], [2.99634, 2.8795, 8.16708], [3.114927, 2.884091, 16.327312], [0.030112, 0.014429, 4.068701], [0.17526, 0.0, 12.25062], [0.279991, 0.00939, 20.402216], [2.961825, 2.883662, 4.070683], [3.05476, 2.8795, 12.25062], [3.124124, 2.87757, 20.392925], [2.935836, 5.567484, 1.998793], [3.095036, 5.519409, 10.231288], [3.192626, 5.528765, 18.403685], [5.729582, 2.701177, 1.96955], [0.076564, 2.639909, 10.186412], [0.195327, 2.658631, 18.368146], [2.89068, 0.236771, 6.07955], [3.014484, 0.239591, 14.269952], [0.15496, 3.120678, 6.132869], [0.273956, 3.119091, 14.314828], [0.356277, 3.062221, 22.432547], [1.549198, 1.640993, 24.143481], [1.621535, 1.57681, 32.322076], [1.609666, 1.597085, 40.470327], [4.503149, 1.299374, 24.859379], [4.501035, 1.30269, 32.908734], [4.515979, 1.315086, 41.043244], [4.207555, 1.339245, 0.444794], [1.865313, 4.411853, 24.123925], [1.900585, 4.45631, 32.322076], [1.924857, 4.479131, 40.471908], [4.829923, 4.124088, 24.813581], [4.780085, 4.18219, 32.908734], [4.782777, 4.187334, 41.040205], [4.478814, 4.231256, 0.438086], [0.718518, 0.003881, 26.538885], [0.691132, 0.029134, 34.646592], [0.687321, 0.088074, 42.804609], [2.823096, 2.881699, 26.517612], [2.830988, 2.908634, 34.646592], [2.853534, 2.968413, 42.793498], [1.641113, 1.550826, 28.870227], [1.621535, 1.57681, 36.971108], [1.633449, 1.587158, 45.102249], [4.501783, 1.297443, 28.265211], [4.501035, 1.30269, 36.38445], [4.572106, 1.357514, 44.566314], [1.881535, 4.433191, 28.863666], [1.900585, 4.45631, 36.971108], [1.939783, 4.484794, 45.092737], [4.757586, 4.200441, 28.257568], [4.780085, 4.18219, 36.38445], [4.740061, 4.2371, 44.544538], [5.672077, 5.605755, 22.563905], [5.707634, 5.723625, 30.589734], [5.710488, 5.729866, 38.708966], [5.798934, 5.92142, 46.940157], [3.571744, 2.833628, 30.583912], [3.570632, 2.850366, 38.708966], [3.536834, 3.029326, 46.876263], [0.318885, 0.00804, 24.536572], [0.32131, 0.0, 32.615405], [0.323226, -0.003993, 40.758852], [3.212328, 2.871169, 24.478405], [3.20081, 2.8795, 32.615405], [3.208632, 2.875723, 40.751493], [2.882527, 2.867448, 0.027085], [0.326355, -0.00283, 28.567676], [0.32131, 0.0, 36.677779], [0.330685, -0.030989, 44.863013], [3.194827, 2.878316, 28.55253], [3.20081, 2.8795, 36.677779], [3.215224, 2.860375, 44.828923], [3.277103, 5.708887, 26.562555], [3.25065, 5.68951, 34.646592], [3.24908, 5.608619, 42.809857], [0.266194, 2.82762, 26.53284], [0.27147, 2.81001, 34.646592], [6.036752, 2.72399, 42.798674], [3.127949, 0.097898, 22.363181], [3.153342, 0.081727, 30.59143], [3.15097, 0.06949, 38.708966], [3.167707, -0.154735, 46.884376], [0.375765, 2.951756, 30.59729], [0.37115, 2.94899, 38.708966], [0.378504, 2.645171, 46.888974]]}}, "run_times": ["r²SCAN relaxation of a strained layer in the DFT code, 4 runs (20 atoms): 55 to 163 s each on 16 vCPUs (AMD EPYC, Intel Xeon).", "r²SCAN bands and permittivity of a strained layer in the DFT code, 2 runs (20 atoms): 124 to 135 s each on 16 vCPUs (AMD EPYC, Intel Xeon).", "r²SCAN, HSE06, dielectric-dependent hybrid and spin–orbit levels of a strained layer in the DFT code, 2 runs (20 atoms): 162 to 287 s each on 16 vCPUs (AMD EPYC, Intel Xeon).", "r²SCAN relaxation of the superlattice (120 atoms): 658 s on 16 vCPUs (Intel Xeon)."]}